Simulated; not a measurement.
{"formula": "KCuCoCl5", "space_group": "C2/c", "property": "Bader charges", "method": {"name": "r²SCAN+U+rVV10 (U = 2.3 eV on Co), with Bader's analysis of the density", "program": "our DFT code", "known_error": "In our tests on over 100 crystals, our DFT code's and VASP's mean charges of an element differed by 0.01 e in the median, and by about 0.3 e at most, in perchlorates, where our DFT code's match a calculation with all the electrons."}, "notes": ["Sites are numbered by element in the order of the structure's list, and are given only where an element's atoms differ by 0.05 e or more.", "A Bader charge is not an oxidation state: in a salt it's usually smaller, and in an alloy it also counts how the atoms share the space.", "Our own script averages the atoms' charges, and gives any maximum of the density on a bond between two like atoms of a non-metal or metalloid to those atoms.", "The remaining notes are on the crystal's structure and ground state.", "r²SCAN binds monovalent Cu in halides too weakly against divalent Cu and the metal, by 0.3 to 0.5 eV for each Cu atom in our tests against measurement. So it makes the real CuCl, CuBr and CuI unstable, and halides with less Cu too stable.", "r²SCAN+U+rVV10 can choose the wrong magnetic order, or give one to a crystal that really has none."], "caution": "The crystal's structure or ground state is in some doubt; see the notes after the results.", "values": {"mean_charges_e": {"K": 0.87, "Cu": 1.03, "Co": 1.23, "Cl": -0.63}, "charges_of_unlike_sites_e": {"Cl1": -0.54, "Cl2": -0.6, "Cl3": -0.69}, "mean_basin_volumes_Å3": {"K": 20.8, "Cu": 11.1, "Co": 12.7, "Cl": 29.6}}, "structure": {"cell": {"a": 8.654, "b": 11.108, "c": 8.476, "beta": 108.92}, "sites": [["K", "4e", 0, 0.3591, 0.25], ["Cu", "4a", 0, 0, 0], ["Co", "4e", 0, 0.7006, 0.25], ["Cl", "4e", 0, 0.0741, 0.25], ["Cl", "8f", 0.1242, 0.1798, 0.6077], ["Cl", "8f", 0.1756, 0.4127, 0.9496]], "relaxed_in": "r²SCAN+U+rVV10 (U = 2.3 eV on Co)", "starting_structure": "a calculated one from the Alexandria database"}, "ground_state": {"method": "r²SCAN+U+rVV10", "program": "our DFT code", "energy_above_hull_meV_per_atom": 42, "magnetic_order": "antiferromagnetic"}, "notes_on_the_results": {"notes": ["The remaining notes are on the crystal's structure and ground state.", "In its magnetic order, a distortion shifts atoms by up to 0.04 Å, which is averaged out in the structure that is given.", "The crystal has moments on Cu, which has no U, and in our tests on such compounds the gap in r²SCAN+U+rVV10 was typically a third of HSE06's."]}, "run_times": {"this_property": ["Our DFT code, r²SCAN+U+rVV10 single point with Bader charges (32 atoms, 72 k-points, spin-polarised): 3.8 min on 16 vCPUs (AMD EPYC)."]}}